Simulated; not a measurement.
{"formula": "Sc2WO6", "space_group": "P4_2/mnm", "property": "elastic stiffness", "method": {"name": "r²SCAN, from the stresses under strains of about 1% with the atoms relaxed, at 0 K", "program": "dft", "known_error": "In our tests of r²SCAN on semiconductors and insulators without moments, the bulk modulus was typically 6% from the measured one (167 crystals), and the shear modulus 4%, mostly too high (57)."}, "notes": ["The constants are the independent ones, in Voigt's notation, with x along a and y in the plane of a and b.", "The first three moduli are a polycrystal's, as Hill's means of Reuss's and Voigt's bounds, and they give the sound speeds and the Debye temperature. The hydrostatic bulk modulus is a single crystal's, in the limit of zero pressure. The minimum conductivity is Cahill's estimate of what vibrations alone would carry in the same solid fully disordered, at high temperature, and isn't the crystal's.", "An elastically stable crystal can still have unstable vibrations.", "The values leave out spin–orbit coupling.", "The remaining notes are on the crystal's structure and ground state.", "The gap in r²SCAN is typically 20 to 30% too narrow, by our tests.", "With spin–orbit coupling a gap in r²SCAN is usually too narrow, so it needn't be nearer the real one than the gap without."], "values": {"bulk_modulus_GPa": 201, "shear_modulus_GPa": 94.1, "young_modulus_GPa": 244, "poisson_ratio": 0.3, "elastically_stable": true, "elastic_constants_GPa": {"C11": 258, "C12": 181, "C13": 131, "C33": 427, "C44": 90.1, "C66": 186}, "density_g_per_cm3": 5.82, "hydrostatic_bulk_modulus_GPa": 199, "bulk_modulus_bounds_GPa": [199, 203], "shear_modulus_bounds_GPa": [81.6, 107], "universal_anisotropy_index": 1.6, "bulk_over_shear_modulus": 2.14, "young_moduli_along_x_y_z_GPa": [128, 128, 349], "linear_compressibilities_along_x_y_z_per_TPa": [1.93, 1.93, 1.15], "longitudinal_sound_speed_km_per_s": 7.49, "transverse_sound_speed_km_per_s": 4.02, "mean_sound_speed_km_per_s": 4.49, "debye_temperature_K": 588, "minimum_lattice_thermal_conductivity_W_per_m_K": 1.7}, "structure": {"cell": {"a": 4.754, "c": 9.333}, "sites": [["Sc", "4e", 0, 0, 0.3336], ["W", "2a", 0, 0, 0], ["O", "4f", 0.2875, 0.2875, 0], ["O", "8j", 0.3101, 0.3101, 0.347]], "relaxed_in": "r²SCAN", "starting_structure": "a calculated one from the Alexandria database"}, "ground_state": {"method": "r²SCAN", "program": "dft", "energy_above_hull_meV_per_atom": 9, "magnetic_order": "none"}, "notes_on_the_results": {"notes": ["The remaining notes are on the crystal's structure and ground state.", "The crystal lies 9 meV per atom above another structure of this formula, one built by analogy with a form of Sc₂TeO₆, in space group P321."]}, "run_times": {"this_property": ["r²SCAN relaxation in a fixed cell for the elastic constants, 5 runs (18 atoms, 100 k-points): from 7 s (2 steps) to 29 s (6 steps) on 16 vCPUs, summing to 1.8 min."]}}